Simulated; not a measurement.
{"fragment": "AlH2(iPr-amd)", "formula": "AlC8H19N2", "abbreviations": {"iPr-amd": "N,N'-diisopropylacetamidinate, C8H17N2"}, "face": "CoAl(110)", "about": "Part of a network of reactions for the thermal atomic layer deposition of CoAl on itself. The slab was cut from the crystal at rev-vdW-DF2's lattice (a = 2.839 Å), and is 6.2 Å thick, with its lowest 50% of atoms held and Al and Co outermost. It's the face that NiAl and RhAl have lowest in rev-vdW-DF2, and its surface energy is 5% above that of CoAl's own lowest, (210), at the middle of the film's range of chemical potentials. In rev-vdW-DF2's tests of this slab with Cl, CO and an adatom, a finer k-mesh than the energies' moved an energy of adsorption by up to 0.02 eV (0.8%), a wider cell (where the site was the same) by 0.006 eV (0.3%), and more held layers by 0.04 eV (1.9%), where the percentages are of those energies' mean size. The clean slab has no moment in rev-vdW-DF2, but r²SCAN+rVV10 has a magnetic state that is 41 meV an atom lower, which isn't used.", "method": "Plane-wave PAW DFT. rev-vdW-DF2 made the structures and vibrations, from starts that learned potentials proposed, and r²SCAN+rVV10, optB88-vdW and RPBE are single points on those structures. optB88-vdW is close kin to rev-vdW-DF2, so their agreement shows little, and RPBE has no dispersion, so it binds large fragments too weakly. A star marks what is adsorbed. Each fragment is alone in its cell on a clean face, where a film that grows is crowded and rough. Energies are electronic, with no zero-point energy unless they say so. The slab is Al56Co56, with its lowest 56 atoms held, in a cell of 1.60 nm² by 25 Å, with a dipole correction. Its k-mesh is 2×2 shifted for structures and 2×2 shifted for energies, which are extrapolated from a Gaussian smearing of 0.2 eV. Each energy had a search for lower electronic states. rev-vdW-DF2's also tested for a magnet, and the other methods have spin only where it found one. Free molecules and solids were relaxed in rev-vdW-DF2 too, in cells and meshes of their own, and each method has one cutoff for them and the slab. Atoms count as bonded within 1.22 times the sum of their covalent radii plus 0.1 Å, and hollows of different stacking aren't told apart. Wavenumbers are with the slab held still, so by the reduced mass the stretch of a bond to one of its atoms is too low, by up to about half where that atom is much the lighter.", "search": "The learned potential PET-MAD relaxed 112 starts, which were made by docking it at random sites. It then tried 96 changes to the lowest. Another learned potential relaxed 144 more starts. DFT relaxed 4 of the proposed structures.", "known_errors": ["Against 9 binding energies of H, O and small molecules on Ru, Rh and Ir, derived from measurements, the mean absolute error was 0.33 eV (29% of the mean size) in rev-vdW-DF2, 0.49 (43%) in r²SCAN+rVV10, 0.33 (29%) in optB88-vdW and 0.29 (25%) in RPBE. In rev-vdW-DF2, all of them were too strong. RPBE's error is mostly that of NH₃ and two alkanes, which it binds too weakly or not at all. In rev-vdW-DF2, 7 differences between them of over 0.2 eV (0.61 on average) were 25% off, and 100% had the right sign. So rev-vdW-DF2 missed our pass mark (0.2 eV and 25%, with differences under 50% off and 85% right in sign). Trends between faces are barely tested. No measured case had a halogen, a precursor or a large ligand, or was on Mo or a compound.", "In all 26 whole reactions that were checked against tabulated enthalpies (of metal halides, carbonyls and RuO₄), all four methods put the way from the gaseous precursor to the film too far uphill, by a mean 1.6 to 1.9 eV a molecule (47% to 57% of the mean size). Their spread doesn't show this error, and how it's shared among the steps is unknown.", "A random 75 early fragments were searched again, about three times as hard and from another seed. In rev-vdW-DF2 that found a state over 0.1 eV lower (3% of a mean formation energy) in 6 of them, by at most 0.8 eV. The larger ones among them had had about 50 to 65 starts on PET-MAD, where later ones have 112."], "first_starts_that_became_something_else_on_PET-MAD": {"AlH(iPr-amd)* + H*": 70, "Al(iPr-amd)* + 2 H*": 8, "AlH2* + iPr-amd*": 1, "AlH2(CH3CH(CH3)NC(CH2)NCH(CH3)CH3)* + H*": 1}, "adsorption_energy_eV": {"reaction": "AlH2(iPr-amd)(g) → AlH2(iPr-amd)*", "rev-vdW-DF2": -3.93, "r²SCAN+rVV10": -4.45, "optB88-vdW": -3.86, "RPBE": -2.53, "range": "1.92 eV, 52% of their mean size (0.59 eV without RPBE)", "signs": "agree"}, "formation_energy_eV": {"reaction": "Al(solid) + 8 CH4(g) + 2 NH3(g) → AlH2(iPr-amd)* + 9.5 H2(g)", "rev-vdW-DF2": 2.29, "r²SCAN+rVV10": 2.72, "optB88-vdW": 2.08, "RPBE": 5.41, "range": "3.33 eV, 107% of their mean size (0.64 eV without RPBE)", "signs": "agree"}, "desorption": {"about": "Whole, by detailed balance with an ideal gas, assuming that every collision sticks with no barrier, on 15 sites a nm². It may react sooner. The adsorbate's atoms vibrate harmonically on a rigid slab, with imaginary modes and those under 50 cm⁻¹ raised to that, which understates the entropy of what is loosely bound.", "°C": [200, 300, 400], "rev-vdW-DF2_zero_point_change_on_adsorbing_eV": -0.01, "free_energy_of_adsorption_at_10_Pa_eV": {"rev-vdW-DF2": [-2.53, -2.24, -1.96], "r²SCAN+rVV10": [-3.05, -2.77, -2.49], "optB88-vdW": [-2.46, -2.17, -1.89], "RPBE": [-1.13, -0.85, -0.57]}, "log10_rate_constant_per_s": {"rev-vdW-DF2": [-23.1, -16.0, -11.0], "r²SCAN+rVV10": [-28.7, -20.6, -14.9], "optB88-vdW": [-22.4, -15.4, -10.4], "RPBE": [-8.3, -3.7, -0.5], "range": [20.4, 16.9, 14.4], "range_without_RPBE": [6.3, 5.2, 4.5]}}, "in_rev-vdW-DF2": {"bonded": "Al to 2 Al and 2 Co; H to 1 Co (×2)", "bonds_to_the_slab_Å": {"Al1–Co(s)": [2.4, 2.4], "Al1–Al(s)": [2.88, 2.88], "H29–Co(s)": [1.54], "H30–Co(s)": [1.54]}, "own_bonds_Å": {"Al1–C6": 2.36, "C2–C6": 1.5, "Al1–N7": 1.95, "C6–N7": 1.34, "N7–C8": 1.46, "C8–C10": 1.53, "C8–C14": 1.53, "Al1–N18": 1.94, "C6–N18": 1.34, "N18–C19": 1.46, "C19–C21": 1.53, "C19–C25": 1.53, "Al1–H29": 1.94, "Al1–H30": 1.94}, "bader_charge_e": 0.42, "bader_charges_e": {"Al1": 2.13, "C2": 0.02, "C6": 0.97, "N7": -1.35, "C8": 0.39, "C10": 0.01, "C14": 0.01, "N18": -1.36, "C19": 0.39, "C21": 0.01, "C25": 0.01}, "work_function_eV": {"clean": 5.01, "with_it": 3.81}, "d_band_centre_of_the_bonded_atoms_when_clean_eV": -0.72, "largest_move_of_a_slab_atom_Å": 0.16, "wavenumbers_cm-1": "38 44 45 61 62 65 96 105 107 120 123 190 235 235 237 242 260 261 270 282 286 302 392 421 434 438 441 501 551 566 606 705 712 810 823 873 893 895 911 918 919 1007 1011 1060 1105 1112 1128 1151 1160 1233 1286 1295 1327 1342 1342 1343 1354 1361 1362 1412 1418 1419 1425 1425 1431 1435 1435 1441 1442 1462 1489 1733 1741 2896 2898 2898 2899 2928 2932 2967 2973 2974 2980 2982 3004 3006 3008 3009 3018 3068", "poses_and_their_eV_above_it_on_the_structures_mesh": [["Al to 2 Al and 2 Co; H to 1 Co (×2)", 0.0], ["Al to 2 Al and 2 Co; H to 1 Co (×2)", 0.02]], "structure_Å": "Al1 0.00 0.00 1.89; C2 0.01 0.08 5.75; H3 0.61 -0.72 6.19; H4 0.40 1.05 6.09; H5 -1.02 -0.01 6.13; C6 0.01 0.02 4.25; N7 0.64 -0.89 3.50; C8 1.45 -2.00 4.00; H9 1.43 -1.98 5.10; C10 0.85 -3.34 3.55; H11 0.88 -3.44 2.46; H12 1.43 -4.18 3.97; H13 -0.20 -3.44 3.87; C14 2.90 -1.86 3.56; H15 3.52 -2.67 3.98; H16 2.99 -1.93 2.46; H17 3.33 -0.90 3.88; N18 -0.63 0.91 3.48; C19 -1.42 2.03 4.00; H20 -1.39 1.98 5.10; C21 -2.88 1.90 3.56; H22 -2.97 1.98 2.47; H23 -3.49 2.71 4.00; H24 -3.31 0.94 3.87; C25 -0.82 3.37 3.57; H26 -1.38 4.20 4.01; H27 0.23 3.45 3.88; H28 -0.86 3.48 2.47; H29 -1.53 -1.10 1.43; H30 1.54 1.08 1.43; Al(s) 1.19 -1.69 -0.11; Al(s) -1.19 1.68 -0.11; Co(s) -1.16 -0.83 -0.04; Co(s) 1.16 0.82 -0.04"}, "run_times": ["a search for a fragment's poses with the learned potential PET-MAD (142 atoms): 1,303 s on 16 vCPUs (AMD EPYC).", "relaxations with a learned potential, and not DFT (142 atoms): 49 s on one shared H100.", "rev-vdW-DF2 relaxation of a slab, 5 runs (112 to 142 atoms): 90 to 768 s each on 16 vCPUs (AMD EPYC, Intel Xeon).", "rev-vdW-DF2 single point on a slab, with a search for lower electronic states, 3 runs (112 to 142 atoms): 39 to 4,459 s each on 16 vCPUs (AMD EPYC, Intel Xeon).", "r²SCAN+rVV10 single point on a slab, with a search for lower electronic states, 2 runs (112 to 142 atoms): 229 to 249 s each on 16 vCPUs (AMD EPYC, Intel Xeon).", "optB88-vdW single point on a slab, with a search for lower electronic states, 2 runs (112 to 142 atoms): 59 to 72 s each on 16 vCPUs (AMD EPYC, Intel Xeon).", "RPBE single point on a slab, with a search for lower electronic states, 2 runs (112 to 142 atoms): 37 to 43 s each on 16 vCPUs (AMD EPYC).", "rev-vdW-DF2 force constants of an adsorbate by finite differences in the DFT code, 5 runs (142 atoms): 841 to 2,929 s each on 16 vCPUs (AMD EPYC, Intel Xeon)."]}